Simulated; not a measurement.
{"formula": "C16H16N4O6S2", "space_group": "P-1", "property": "electric field gradients and quadrupole couplings", "method": {"name": "r²SCAN+rVV10", "program": "dft", "known_error": "In our tests on 74 crystals, 83 quadrupole couplings of various elements lay typically 10% from the measured ones, and within 25% four times in five, though small ones can be far off."}, "notes": ["The gradients are for atoms at rest. Vzz is the tensor's principal value of largest size. A coupling is the size of eQVzz/h, for the isotope's tabulated quadrupole moment Q (Stone, IAEA, INDC(NDS)-0833, 2021). A site's number counts its element's sites in the structure's order.", "Our tests had no ²H, and no ¹⁴N in a molecule. Where water or a CH₃, NH₃ or NH₄ group turns, a measured coupling is an average, and can be far smaller.", "The remaining notes are on the crystal's structure and ground state.", "In a crystal of molecules, the gap in r²SCAN+rVV10 was typically 35 to 45% narrower than by G₀W₀ in our tests."], "caution": "Some of these results are doubtful; see the notes after them.", "values": {"sites": {"C1": {"Vzz_1e21_V_per_m2": -2.0, "asymmetry": 0.39}, "C2": {"Vzz_1e21_V_per_m2": 2.45, "asymmetry": 0.32}, "C3": {"Vzz_1e21_V_per_m2": 3.31, "asymmetry": 0.09}, "C4": {"Vzz_1e21_V_per_m2": 3.16, "asymmetry": 0.32}, "C5": {"Vzz_1e21_V_per_m2": 3.31, "asymmetry": 0.19}, "C6": {"Vzz_1e21_V_per_m2": -2.5, "asymmetry": 0.44}, "C7": {"Vzz_1e21_V_per_m2": -2.84, "asymmetry": 0.15}, "C8": {"Vzz_1e21_V_per_m2": -2.4, "asymmetry": 0.16}, "H1": {"Vzz_1e21_V_per_m2": 2.77, "asymmetry": 0.13, "isotope": "2H", "quadrupole_coupling_size_MHz": 0.192, "highest_NQR_line_MHz": 0.15}, "H2": {"Vzz_1e21_V_per_m2": 2.87, "asymmetry": 0.04, "isotope": "2H", "quadrupole_coupling_size_MHz": 0.198, "highest_NQR_line_MHz": 0.151}, "H3": {"Vzz_1e21_V_per_m2": 2.3, "asymmetry": 0.15, "isotope": "2H", "quadrupole_coupling_size_MHz": 0.159, "highest_NQR_line_MHz": 0.125}, "H4": {"Vzz_1e21_V_per_m2": 2.85, "asymmetry": 0.08, "isotope": "2H", "quadrupole_coupling_size_MHz": 0.197, "highest_NQR_line_MHz": 0.152}, "H5": {"Vzz_1e21_V_per_m2": 2.95, "asymmetry": 0.09, "isotope": "2H", "quadrupole_coupling_size_MHz": 0.204, "highest_NQR_line_MHz": 0.158}, "H6": {"Vzz_1e21_V_per_m2": 2.82, "asymmetry": 0.09, "isotope": "2H", "quadrupole_coupling_size_MHz": 0.195, "highest_NQR_line_MHz": 0.151}, "H7": {"Vzz_1e21_V_per_m2": 2.88, "asymmetry": 0.07, "isotope": "2H", "quadrupole_coupling_size_MHz": 0.199, "highest_NQR_line_MHz": 0.153}, "H8": {"Vzz_1e21_V_per_m2": 2.67, "asymmetry": 0.1, "isotope": "2H", "quadrupole_coupling_size_MHz": 0.184, "highest_NQR_line_MHz": 0.143}, "O1": {"Vzz_1e21_V_per_m2": 12.2, "asymmetry": 0.06, "isotope": "17O", "quadrupole_coupling_size_MHz": 7.55, "highest_NQR_line_MHz": 2.26}, "O2": {"Vzz_1e21_V_per_m2": 12.3, "asymmetry": 0.18, "isotope": "17O", "quadrupole_coupling_size_MHz": 7.64, "highest_NQR_line_MHz": 2.28}, "O3": {"Vzz_1e21_V_per_m2": 12.0, "asymmetry": 0.14, "isotope": "17O", "quadrupole_coupling_size_MHz": 7.42, "highest_NQR_line_MHz": 2.22}, "N1": {"Vzz_1e21_V_per_m2": -2.98, "asymmetry": 0.98, "isotope": "14N", "quadrupole_coupling_size_MHz": 1.47, "highest_NQR_line_MHz": 1.47}, "N2": {"Vzz_1e21_V_per_m2": 3.05, "asymmetry": 0.7, "Vzz_axis": "at 89° to the line to its nearest atom, an H", "isotope": "14N", "quadrupole_coupling_size_MHz": 1.51, "highest_NQR_line_MHz": 1.39}, "S": {"Vzz_1e21_V_per_m2": 1.02, "asymmetry": 0.82, "isotope": "33S", "quadrupole_coupling_size_MHz": 1.71, "highest_NQR_line_MHz": 0.944}}}, "structure": {"cell": {"a": 6.59, "b": 6.541, "c": 10.116, "alpha": 96.3, "beta": 102.64, "gamma": 95.17}, "sites": [["C", "2i", 0.0224, 0.2998, 0.1198], ["C", "2i", 0.0529, 0.5344, 0.9501], ["C", "2i", 0.1895, 0.2063, 0.0916], ["C", "2i", 0.2258, 0.4355, 0.9251], ["C", "2i", 0.2916, 0.2752, 0.9936], ["C", "2i", 0.3964, 0.6976, 0.3109], ["C", "2i", 0.4008, 0.2191, 0.6382], ["C", "2i", 0.4567, 0.7344, 0.5361], ["H", "2i", 0.1647, 0.5959, 0.4159], ["H", "2i", 0.2432, 0.0801, 0.1456], ["H", "2i", 0.2293, 0.1375, 0.428], ["H", "2i", 0.3077, 0.4897, 0.8517], ["H", "2i", 0.3063, 0.6566, 0.2074], ["H", "2i", 0.2792, 0.1713, 0.6881], ["H", "2i", 0.4238, 0.2003, 0.9741], ["H", "2i", 0.4346, 0.7344, 0.6388], ["O", "2i", 0.0208, 0.0484, 0.3022], ["O", "2i", 0.0611, 0.601, 0.6436], ["O", "2i", 0.3142, 0.8485, 0.8093], ["N", "2i", 0.3114, 0.6703, 0.4215], ["N", "2i", 0.3682, 0.1974, 0.4985], ["S", "2i", 0.0935, 0.7822, 0.7489]], "relaxed_in": "r²SCAN+rVV10", "starting_structure": "a measured one from the Crystallography Open Database"}, "ground_state": {"method": "r²SCAN+rVV10", "program": "dft", "energy_above_hull_meV_per_atom": 206, "magnetic_order": "none"}, "notes_on_the_results": {"notes": ["By Löwdin's projections, N1's p orbital along the axis of Vzz holds 1.44 electrons, and the two across it 1.26 each on average; N2's p orbital along the axis of Vzz holds 1.18 electrons, and the two across it 1.39 each on average. These counts move charge from anions to cations, so they compare only between sites with like neighbours, and to about 0.03 electron. In our tests such counts followed large changes of a gradient, but not always those of about 10%.", "Where the asymmetry is near 1, Vzz's sign and axis say little.", "The remaining notes are on the crystal's structure and ground state.", "Its volume ends 6% smaller than in the measured structure from which it began. The calculation leaves out thermal and zero-point expansion."]}, "run_times": {"this_property": ["r²SCAN+rVV10 single point with electric field gradients (44 atoms, 96 k-points): 21 s on 16 vCPUs (AMD EPYC).", "r²SCAN+rVV10 single point (44 atoms, 96 k-points): 20 s on 16 vCPUs (AMD EPYC).", "Together these used 11 vCPU-minutes."]}}